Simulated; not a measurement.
{"formula": "CaCd2NpO6", "space_group": "R3", "property": "band gap", "method": {"name": "HSE06, without phonons or spin–orbit coupling", "program": "dft", "known_error": "We have no test on such magnets, and in our tests on four magnetic dioxides of actinides HSE06 missed the measured gap by 0.3 eV on average."}, "notes": ["The least direct gap is taken within one spin.", "HSE06's band edges were sought on its k-mesh, at points where the ground state's bands lie at or near their edges, and where its own levels pointed to a narrower gap. So a place that symmetry doesn't fix is usually taken from those bands, and is only rough.", "Spin–orbit coupling, which is left out, splits a partly filled f shell, and may change this gap markedly.", "Coordinates of k are in the reciprocal axes of the conventional cell.", "The remaining notes are on the crystal's structure and ground state.", "A partly filled 5f shell has several states in r²SCAN, and a calculation can end in one that is up to 0.1 eV per atom above the lowest, with another gap and another ranking of the magnetic orders.", "The ground state's moments on neptunium are the spins alone, without the orbital moments that spin–orbit coupling brings. The real moments on neptunium, and their order, may be quite different, or they may vanish.", "r²SCAN puts the filled 5f levels of neptunium too high and the empty ones too low, so the real gap may be much wider than r²SCAN's, as it was by 1.5 to 2 eV in our tests of three dioxides.", "r²SCAN can choose the wrong magnetic order, or give one to a crystal that really has none."], "caution": "The crystal's structure or ground state is in some doubt; see the notes after the results.", "structure": {"cell": {"a": 5.694, "c": 15.098}, "sites": [["Ca", "3a", 0, 0, 0], ["Cd", "3a", 0, 0, 0.2144], ["Cd", "3a", 0, 0, 0.7215], ["Np", "3a", 0, 0, 0.5072], ["O", "9b", 0.0138, 0.7234, 0.5931], ["O", "9b", 0.0398, 0.3391, 0.1017]], "relaxed_in": "r²SCAN", "starting_structure": "a calculated one from the Alexandria database"}, "values": {"band_gap_eV": 3.81, "gap_type": "indirect", "valence_top_at": "zone-boundary point k = (0.5, 0, 0.5)", "conduction_bottom_at": "near k = (0, 0, 0.89)", "least_direct_gap_eV": 3.97, "least_direct_gap_at": "zone-boundary point k = (0.5, 0, 0.5)", "band_gap_with_spin_orbit_eV": null}, "ground_state": {"method": "r²SCAN", "program": "dft", "energy_above_hull_meV_per_atom": 31, "band_gap_eV": 2.13, "band_gap_with_spin_orbit_eV": 1.87, "magnetic_order": "ferromagnetic", "kind_of_order_is_decided_in_this_method": false}, "notes_on_the_results": {"notes": ["Both edges belong to the majority spin.", "HSE06 with spin–orbit coupling isn't set up here for magnets. The change that the coupling makes in r²SCAN would leave a gap of 3.55 eV, but what it does to this partly filled shell there needn't hold in HSE06.", "The remaining notes are on the crystal's structure and ground state.", "The magnetic order is undecided, since the lowest states are too close to rank with confidence."]}, "run_times": {"this_property": ["HSE06 single point with band energies, 2 runs (10 atoms, 4×4×4 k-mesh, bands at 3 k-points, spin-polarised): 52 s to 2.7 min each on 16 vCPUs.", "PBEsol+U single point, 2 runs (10 atoms, 16 k-points, spin-polarised): 3 to 6 s each on 4 vCPUs.", "PBEsol+U search for the lowest filling of the orbitals (10 atoms, 16 k-points, spin-polarised, light settings): 60 s on 4 vCPUs (Intel Xeon).", "Together these used 61 vCPU-minutes."]}}